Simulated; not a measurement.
{"material": "amorphous Co₆₁Cr₂₆Zr₁₃", "nominal_atomic_percent": {"Co": 61.0, "Cr": 26.0, "Zr": 13.0}, "how_its_cells_were_made": "The learned potential PET-OMat-S 1.0 cooled 4 melts of about 100 atoms (starting temperature 1600 to 1800 K) at 13 to 14 K/ps, with its pressure corrected to DFT's, to 45% of their starting temperature, and then to 300 K in a few ps. VASP, in r²SCAN at one k-point, with collinear spin from a ferromagnetic start, then relaxed each glass's atoms and volume at 0 K. So fast a quench leaves more disorder than a real glass has, and the composition may really crystallise or unmix.", "cell": "Number 2 of 4. One cell's values scatter about the glass's.", "atoms_in_the_cell": {"Co": 62, "Cr": 26, "Zr": 13}, "structure": {"method": "A learned potential's quench, relaxed in r²SCAN by VASP.", "cubic_cell_side_angstrom": 10.939, "positions_angstrom": {"Co": [[9.72, 9.73, 10.81], [8.1, 5.2, 10.02], [5.92, 5.19, 6.85], [7.52, 10.58, 10.75], [7.73, 0.24, 2.55], [8.16, 9.01, 1.71], [2.91, 1.23, 10.75], [3.02, 8.73, 9.26], [8.82, 2.05, 7.6], [5.17, 10.73, 3.82], [6.13, 4.4, 8.99], [3.75, 5.36, 1.2], [0.75, 2.91, 4.46], [10.61, 9.02, 6.32], [10.24, 5.55, 8.71], [4.43, 8.15, 0.14], [10.82, 2.93, 1.64], [5.92, 9.84, 1.65], [2.43, 2.64, 8.93], [7.47, 5.17, 2.99], [8.18, 6.32, 1.09], [9.23, 3.2, 5.5], [2.77, 2.37, 6.32], [0.5, 1.31, 10.86], [1.76, 1.55, 2.03], [1.01, 0.58, 8.73], [8.31, 8.57, 5.59], [6.86, 9.13, 3.92], [8.36, 7.36, 3.43], [8.72, 3.91, 1.07], [10.47, 5.2, 6.18], [3.95, 2.81, 1.47], [3.95, 4.3, 10.0], [6.74, 2.94, 7.03], [10.03, 0.18, 7.06], [0.06, 9.32, 8.87], [6.28, 1.3, 0.91], [1.2, 6.48, 3.32], [4.46, 4.0, 5.47], [7.64, 2.73, 9.8], [4.76, 4.41, 3.17], [9.35, 7.46, 9.94], [5.58, 6.14, 10.53], [5.82, 10.07, 6.25], [5.55, 9.1, 8.64], [0.79, 7.39, 10.14], [3.22, 4.77, 7.69], [2.59, 10.86, 3.31], [3.98, 6.49, 6.03], [5.86, 6.1, 4.59], [1.66, 9.78, 7.17], [1.15, 5.59, 1.15], [3.45, 10.6, 5.47], [9.37, 7.13, 7.32], [7.87, 2.69, 2.9], [4.14, 0.53, 1.72], [4.59, 2.95, 7.84], [4.95, 2.17, 10.01], [2.95, 6.48, 10.11], [3.23, 2.18, 3.99], [7.17, 6.7, 8.46], [4.74, 8.45, 4.66]], "Cr": [[3.57, 6.53, 3.57], [10.5, 7.24, 4.84], [2.38, 7.52, 1.35], [10.28, 5.35, 0.09], [9.82, 1.62, 3.53], [9.45, 0.69, 9.36], [4.83, 10.47, 10.51], [8.94, 1.46, 0.75], [6.93, 8.17, 10.57], [10.59, 0.04, 2.02], [6.25, 7.69, 6.49], [8.42, 4.53, 7.63], [3.9, 8.67, 6.96], [10.1, 3.16, 9.89], [5.12, 1.52, 5.73], [1.37, 4.82, 9.41], [9.58, 9.64, 3.79], [4.62, 6.79, 8.42], [2.1, 4.05, 2.71], [5.66, 2.01, 3.23], [2.17, 8.3, 5.14], [8.16, 5.9, 5.53], [1.11, 8.98, 3.27], [6.9, 3.74, 4.87], [3.74, 9.0, 2.57], [1.84, 3.43, 0.28]], "Zr": [[3.55, 0.4, 8.04], [0.36, 3.0, 7.29], [1.77, 9.94, 0.3], [0.88, 0.41, 5.15], [1.43, 7.02, 7.63], [10.05, 4.79, 3.35], [8.24, 9.25, 8.18], [6.22, 4.0, 0.87], [5.87, 7.12, 2.15], [1.98, 4.97, 5.31], [6.56, 0.8, 8.4], [10.41, 7.72, 1.61], [7.82, 0.62, 5.3]]}}, "density": {"method": "The volume that VASP's r²SCAN gave after the learned potential's quench.", "known_error": "Against 31 measured amorphous metals it was 3% high on average, and its root-mean-square error in a change was 9%.", "g_per_cm3": 7.86}}